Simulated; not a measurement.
{"formula": "Cs2CO3", "space_group": "P2_1/c", "property": "relaxed structure and ground state", "method": {"name": "r²SCANh", "program": "dft", "in_general": "The crystal is relaxed with density functional theory in a plane-wave PAW code, using r²SCANh, a hybrid of r²SCAN with a tenth of exact exchange, with spin. DFT starts from a learned potential's guess (PET-MAD or PET-OMat) where that lies near the starting structure, and from the starting structure too where the guess goes far. A few collinear magnetic orders are tried wherever a moment survives, and the relaxation keeps the starting symmetry unless such an order lowers it. All this is at 0 K, for perfectly ordered crystals, without zero-point energy, spin–orbit coupling, a Hubbard U or long-range dispersion forces. Here r²SCAN relaxes each crystal first and searches its magnetic orders. r²SCANh then relaxes it again on a coarser k-mesh, and its energy is corrected to the usual mesh by the change that r²SCAN shows between the two. That leaves an error of about 2 meV per atom in an insulator, and up to 20 in a metal. Where both functionals give a crystal no moments and a gap of over 0.15 eV, and r²SCAN shows that the coarser mesh displaces its structure, that is corrected in the same way."}, "values": {"volume_Å3_per_atom": 21.1, "density_g_per_cm3": 4.27, "formation_energy_eV_per_atom": -1.884, "band_gap_eV": 4.83, "least_direct_gap_eV": 4.85, "magnetic_order": "none"}, "structure": {"cell": {"a": 6.096, "b": 10.086, "c": 8.3, "beta": 97.1}, "sites": [["Cs", "4e", 0.2448, 0.1976, 0.4856], ["Cs", "4e", 0.253, 0.5887, 0.3328], ["C", "4e", 0.267, 0.5708, 0.7387], ["O", "4e", 0.1319, 0.6061, 0.8382], ["O", "4e", 0.2457, 0.0439, 0.169], ["O", "4e", 0.4249, 0.6483, 0.7078]], "relaxed_in": "r²SCANh", "starting_structure": "a calculated one from the Materials Project", "before_relaxation": {"space_group": "P2_1/c", "cell": {"a": 6.166, "b": 10.399, "c": 7.989, "beta": 97.02}, "sites": [["Cs", "4e", 0.2385, 0.2163, 0.4773], ["Cs", "4e", 0.2582, 0.5834, 0.3183], ["C", "4e", 0.2542, 0.5803, 0.7367], ["O", "4e", 0.0982, 0.6262, 0.8141], ["O", "4e", 0.2415, 0.0364, 0.1774], ["O", "4e", 0.4234, 0.6504, 0.7154]]}}, "notes_on_the_results": {"notes": ["Relaxed Cs₂CO₃: space group P2_1/c, 24 atoms in the primitive cell, 21.10 Å³ per atom, 4.27 g/cm³", "Neighbours: Cs1 has 7 O (6 at 3.02 to 3.34 and 1 at 3.86 Å) and 2 C at 3.41 and 3.75 Å [1 more O at 4.01 Å]. Cs2 has 8 O at 3.07 to 3.25 Å and 4 C at 3.36 to 3.54 Å. C has 3 O at 1.29 Å and 5 Cs at 3.36 to 3.54 Å. O1 has 1 C at 1.29 Å and 5 Cs (4 at 3.02 to 3.34 and 1 at 3.86 Å). O2 has 1 C at 1.29 Å and 5 Cs at 3.02 to 3.10 Å. O3 has 1 C at 1.29 Å and 5 Cs (2 at 3.08, 2 at 3.14 and 1 at 3.22 Å). The shortest Cs–Cs distance is 3.89 Å.", "DFT ends in this structure both from the starting structure and from a learned potential's guess. Those two relaxations were in r²SCAN, from whose result r²SCANh went on.", "Formation energy: −1.884 eV per atom, from bcc Cs (space group Im-3m), graphite (space group P6_3/mmc) and O₂ molecules.", "Magnetism: no moments.", "r²SCAN had relaxed the crystal to 21.17 Å³ per atom.", "Band gap (r²SCANh): 4.83 eV, indirect, from a point near k = (0.21, 0, −0.19) to Γ. At their nearest, the two edges' k-points lie 0.25 Å⁻¹ apart. The least direct gap is 4.85 eV, at Γ. On this structure r²SCAN's gap is 3.97 eV, and its least direct gap is 3.99 eV. Here k is in the reciprocal axes of the conventional cell."]}, "run_times": {"this_calculation": ["The learned potential PET-MAD, first guess at the structure, which DFT may not use (24 atoms): 13 s on 4 vCPUs (Intel Xeon).", "r²SCAN single point, 4 runs (24 atoms): from 9 s to 15 s (both of those: 80 k-points) on 16 vCPUs (AMD EPYC), summing to 47 s.", "r²SCAN single point (24 atoms, 8 k-points): 11 s on 4 vCPUs (Intel Xeon).", "r²SCAN relaxation, 2 runs (24 atoms): 12 s (12 k-points, 8 steps) and 16 s (24 k-points, 9 steps) on 16 vCPUs (AMD EPYC).", "r²SCANh relaxation (24 atoms, 8 k-points, 5 steps): 50 s on 16 vCPUs (AMD EPYC).", "r²SCAN single point with band energies, 2 runs (24 atoms, 24 k-points): 9 s (bands at 21 k-points) and 18 s (bands at 75 k-points) on 16 vCPUs.", "r²SCANh single point with band energies (24 atoms, 12 k-points, bands at 2 k-points): 61 s on 16 vCPUs (Intel Xeon).", "Together these used 58 vCPU-minutes."]}}